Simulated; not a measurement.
{"series": "WOI3* → WI3* + O*, on the clean faces of conductors", "what_changes": "the face", "about": "These values are gathered from the members' own records, and the series may have further members that aren't given here. A pair of members is compared in the methods that have both. The methods disagree on it if two put it in opposite orders, each by more than any stated margin, and it's otherwise too close to tell if one is within that margin. Signs are counted likewise. A percentage is null where the mean size is within the margin. Agreement between methods doesn't show that they're right.", "quantities": [{"quantity": "the reaction's energy, in eV", "methods_and_checks": ["Plane-wave PAW DFT. rev-vdW-DF2 made the structures and vibrations, from starts that learned potentials proposed, and r²SCAN+rVV10, optB88-vdW and RPBE are single points on those structures. optB88-vdW is close kin to rev-vdW-DF2, so their agreement shows little, and RPBE has no dispersion, so it binds large fragments too weakly. A star marks what is adsorbed. Each fragment is alone in its cell on a clean face, where a film that grows is crowded and rough. Energies are electronic, with no zero-point energy unless they say so. Against 9 binding energies of H, O and small molecules on Ru, Rh and Ir, derived from measurements, the mean absolute error was 0.33 eV (29% of the mean size) in rev-vdW-DF2, 0.49 (43%) in r²SCAN+rVV10, 0.33 (29%) in optB88-vdW and 0.29 (25%) in RPBE. In rev-vdW-DF2, all of them were too strong. RPBE's error is mostly that of NH₃ and two alkanes, which it binds too weakly or not at all. In rev-vdW-DF2, 7 differences between them of over 0.2 eV (0.61 on average) were 25% off, and 100% had the right sign. So rev-vdW-DF2 missed our pass mark (0.2 eV and 25%, with differences under 50% off and 85% right in sign). Trends between faces are barely tested. No measured case had a halogen, a precursor or a large ligand, or was on Mo or a compound. In all 26 whole reactions that were checked against tabulated enthalpies (of metal halides, carbonyls and RuO₄), all four methods put the way from the gaseous precursor to the film too far uphill, by a mean 1.6 to 1.9 eV a molecule (47% to 57% of the mean size). Their spread doesn't show this error, and how it's shared among the steps is unknown."], "members": [{"member": "W(110)", "note": "WI3* is 0.40 eV higher in rev-vdW-DF2 in the lowest pose found with no bond past the usual limit.", "rev-vdW-DF2": -0.73, "r²SCAN+rVV10": -0.85, "optB88-vdW": -0.77, "RPBE": -1.03}, {"member": "tetragonal WSi₂(112)", "note": "WOI3* moves distant atoms of the slab by up to 0.57 Å, so its energy may include a change of the face itself. O* moves distant atoms of the slab by up to 0.49 Å, so its energy may include a change of the face itself.", "rev-vdW-DF2": -0.92, "r²SCAN+rVV10": -1.05, "optB88-vdW": -0.91, "RPBE": -1.15}], "agreement": {"margin": 0.05, "all methods but RPBE": {"on_each_member's_sign": {"agree": 2, "disagree": 0}, "on_each_pair's_order": {"agree": 1, "disagree": 0}}, "all methods": {"on_each_member's_sign": {"agree": 2, "disagree": 0}, "on_each_pair's_order": {"agree": 1, "disagree": 0}}, "r²SCAN+rVV10 against rev-vdW-DF2": {"on_each_member's_sign": {"agree": 2, "disagree": 0}, "on_each_pair's_order": {"agree": 1, "disagree": 0}, "mean_difference": -0.125, "mean_absolute_difference_as_percent_of_the_mean_size": 15.2, "mean_absolute_difference_in_changes_between_members_as_percent_of_their_mean_size": 5.3}, "optB88-vdW against rev-vdW-DF2": {"on_each_member's_sign": {"agree": 2, "disagree": 0}, "on_each_pair's_order": {"agree": 1, "disagree": 0}, "mean_difference": -0.015, "mean_absolute_difference_as_percent_of_the_mean_size": 3.0, "mean_absolute_difference_in_changes_between_members_as_percent_of_their_mean_size": 26.3}, "RPBE against rev-vdW-DF2": {"on_each_member's_sign": {"agree": 2, "disagree": 0}, "on_each_pair's_order": {"agree": 1, "disagree": 0}, "mean_difference": -0.265, "mean_absolute_difference_as_percent_of_the_mean_size": 32.1, "mean_absolute_difference_in_changes_between_members_as_percent_of_their_mean_size": 36.8}}}, {"quantity": "the barrier, as the rise from the reactants to the highest of them, the top and the products, in eV", "methods_and_checks": ["Plane-wave PAW DFT. rev-vdW-DF2 made the structures and vibrations, from starts that learned potentials proposed, and r²SCAN+rVV10, optB88-vdW and RPBE are single points on those structures. optB88-vdW is close kin to rev-vdW-DF2, so their agreement shows little, and RPBE has no dispersion, so it binds large fragments too weakly. A star marks what is adsorbed. Each fragment is alone in its cell on a clean face, where a film that grows is crowded and rough. Energies are electronic, with no zero-point energy unless they say so. Against 15 barriers of small molecules on Ru, Rh, Ir and NiAl, derived from measurements (three are those of functionals that match molecular beams, one of them RPBE), the mean absolute error was 0.41 eV (46% of the mean size) in rev-vdW-DF2, 0.50 (55%) in r²SCAN+rVV10, 0.35 (39%) in optB88-vdW and 0.16 (18%) in RPBE. On average rev-vdW-DF2 put the 7 from the gas 0.56 eV (77%) too low, the 5 splittings on the surface 0.29 eV (31%) too low and the 3 recombinations 0.28 eV (22%) too high. In rev-vdW-DF2, 29 differences between them of over 0.2 eV (0.87 on average) were 58% off, and 86% had the right sign. So rev-vdW-DF2 missed our pass mark (0.2 eV and 25%, with differences under 50% off and 85% right in sign). RPBE met it. Trends between faces are barely tested. No measured case had a halogen, a precursor or a large ligand, or was on Mo or a silicide. In all 26 whole reactions that were checked against tabulated enthalpies (of metal halides, carbonyls and RuO₄), all four methods put the way from the gaseous precursor to the film too far uphill, by a mean 1.6 to 1.9 eV a molecule (47% to 57% of the mean size). Their spread doesn't show this error, and how it's shared among the steps is unknown."], "members": [{"member": "W(110)", "note": "Further bonds part past its top. WI3* is 0.40 eV higher in rev-vdW-DF2 in the lowest pose found with no bond past the usual limit.", "rev-vdW-DF2": 0.18, "r²SCAN+rVV10": 0.14, "optB88-vdW": 0.19, "RPBE": 0.28}, {"member": "tetragonal WSi₂(112)", "note": "WOI3* moves distant atoms of the slab by up to 0.57 Å, so its energy may include a change of the face itself. O* moves distant atoms of the slab by up to 0.49 Å, so its energy may include a change of the face itself. On a rigid slab the saddle has no imaginary mode, so its lowest one is left out of the rates.", "rev-vdW-DF2": 0.24, "r²SCAN+rVV10": 0.22, "optB88-vdW": 0.23, "RPBE": 0.15}], "agreement": {"margin": 0.05, "all methods but RPBE": {"on_each_member's_sign": {"agree": 2, "disagree": 0}, "on_each_pair's_order": {"agree": 0, "disagree": 0, "too_close_to_tell": 1}}, "all methods": {"on_each_member's_sign": {"agree": 2, "disagree": 0}, "on_each_pair's_order": {"agree": 0, "disagree": 1}}, "r²SCAN+rVV10 against rev-vdW-DF2": {"on_each_member's_sign": {"agree": 2, "disagree": 0}, "on_each_pair's_order": {"agree": 1, "disagree": 0}, "mean_difference": -0.03, "mean_absolute_difference_as_percent_of_the_mean_size": 14.3, "mean_absolute_difference_in_changes_between_members_as_percent_of_their_mean_size": 33.3}, "optB88-vdW against rev-vdW-DF2": {"on_each_member's_sign": {"agree": 2, "disagree": 0}, "on_each_pair's_order": {"agree": 0, "disagree": 0, "too_close_to_tell": 1}, "mean_difference": 0.0, "mean_absolute_difference_as_percent_of_the_mean_size": 4.8, "mean_absolute_difference_in_changes_between_members_as_percent_of_their_mean_size": 33.3}, "RPBE against rev-vdW-DF2": {"on_each_member's_sign": {"agree": 2, "disagree": 0}, "on_each_pair's_order": {"agree": 0, "disagree": 1}, "mean_difference": 0.005, "mean_absolute_difference_as_percent_of_the_mean_size": 45.2, "mean_absolute_difference_in_changes_between_members_as_percent_of_their_mean_size": 316.7}}}]}